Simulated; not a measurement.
{"formula": "Hf4MnSb2", "space_group": "I4/mcm", "property": "Bader charges", "method": {"name": "r²SCAN, with Bader's analysis of the density", "program": "our DFT code", "known_error": "In our tests on over 100 crystals, our DFT code's and VASP's mean charges of an element differed by 0.01 e in the median, and by about 0.3 e at most, in perchlorates, where our DFT code's match a calculation with all the electrons."}, "notes": ["A Bader charge is not an oxidation state: in a salt it's usually smaller, and in an alloy it also counts how the atoms share the space.", "Our own script averages the atoms' charges, and gives any maximum of the density on a bond between two like atoms of a non-metal or metalloid to those atoms.", "Electrons between the atoms, as in an electride, count as an atom's unless the density has a maximum there.", "The values leave out spin–orbit coupling.", "The remaining notes are on the crystal's structure and ground state.", "r²SCAN can give a metal moments that are too large, or that the real one lacks, and can choose the wrong order."], "structure": {"cell": {"a": 10.852, "c": 5.266}, "sites": [["Hf", "16k", 0.0813, 0.1998, 0], ["Mn", "4a", 0, 0, 0.25], ["Sb", "8h", 0.145, 0.645, 0]], "relaxed_in": "r²SCAN", "starting_structure": "a calculated one, made by putting other elements into a structure from the Materials Project or the Crystallography Open Database and relaxing it with the learned potential PET-OMat"}, "values": {"mean_charges_e": {"Hf": 1.13, "Mn": -1.67, "Sb": -1.41}, "mean_basin_volumes_Å3": {"Hf": 16.8, "Mn": 18.2, "Sb": 34.9}}, "ground_state": {"method": "r²SCAN", "program": "our DFT code", "energy_above_hull_meV_per_atom": 13, "magnetic_order": "antiferromagnetic"}, "run_times": {"this_property": ["Our DFT code, r²SCAN single point with Bader charges (28 atoms, 160 k-points, spin-polarised): 2.2 min on 16 vCPUs (AMD EPYC)."]}}